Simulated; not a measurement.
{"formula": "NaAgSnBr6", "space_group": "P312", "property": "effective masses", "method": {"name": "r²SCAN+rVV10 without spin–orbit coupling or phonons, as the bare bands' conductivity masses, averaged over each edge's carriers at 300 K", "program": "The DFT code and BoltzTraP2 26.3.1"}, "notes": ["A carrier's mass is the harmonic mean over directions.", "The distance to the next band is the least at one k-point, among the states within 0.1 eV of the edge.", "Spin–orbit coupling on its heavy atoms can change the masses markedly.", "Coordinates of k are in the reciprocal axes of the conventional cell.", "The remaining notes are on the crystal's structure and ground state.", "r²SCAN+rVV10 puts Cu's and Ag's filled d levels too high, so such a compound's gap is typically 1 to 2 eV too narrow, and can close."], "caution": "Some of these results are doubtful; see the notes after them.", "structure": {"cell": {"a": 6.965, "c": 6.384}, "sites": [["Na", "1a", 0, 0, 0], ["Ag", "1d", "1/3", "2/3", 0.5], ["Sn", "1f", "2/3", "1/3", 0.5], ["Br", "6l", 0.3632, 0.0216, 0.7389]], "relaxed_in": "r²SCAN+rVV10", "starting_structure": "a calculated one from the Alexandria database"}, "values": {"electron_mass_mₑ": 0.53, "electron_masses_by_direction_mₑ": {"in the ab plane": 0.59, "along c": 0.44}, "electron_density_of_states_mass_mₑ": 0.5, "effective_density_of_conduction_states_at_300_K_per_cm3": 9e+18, "conduction_bottom_at": "Γ", "distance_to_the_next_conduction_band_eV": 3.24, "hole_mass_mₑ": 2.3, "hole_masses_by_direction_mₑ": {"in the ab plane": 2.4, "along c": 2.0}, "hole_density_of_states_mass_mₑ": 5.6, "effective_density_of_valence_states_at_300_K_per_cm3": 3.3e+20, "valence_top_at": "near k = (0, 0, 0.46)", "distance_to_the_next_valence_band_eV": 0.0}, "ground_state": {"method": "r²SCAN+rVV10", "program": "dft", "energy_above_hull_meV_per_atom": 37, "magnetic_order": "none"}, "notes_on_the_results": {"notes": ["The gap of these bands, 0.95 eV, is well under HSE06's with spin–orbit coupling, 1.75, so their edges may be other states than the real ones, or have other shapes."], "on_the_method": {"known_error": "These bands' gap is far from HSE06's, which our tests don't cover, and a light band's mass can then be off by a factor of two or more."}}, "run_times": {"this_property": ["r²SCAN+rVV10 single point with band energies, 2 runs (9 atoms, 96 k-points): 11 s (bands at 1 k-point) and 27 s (bands at 37 k-points) on 4 vCPUs (Intel Xeon).", "r²SCAN+rVV10 single point with band energies, 4 runs (9 atoms, 96 k-points): from 10 s (bands at 94 k-points) to 22 s (bands at 320 k-points) on 16 vCPUs (Intel Xeon), summing to 67 s.", "BoltzTraP2, band interpolation and Boltzmann transport (9 atoms, 3 bands, 292 irreducible k-points): 4 s on 4 vCPUs (AMD EPYC).", "Together these used 21 vCPU-minutes."]}}